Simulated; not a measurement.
{"formula": "MnTeS", "space_group": "P3m1", "property": "magnetic ground state among collinear orders", "method": {"name": "r²SCAN+rVV10", "program": "dft", "known_error": "On metals of V to Ni other than oxides and halides in our tests, it told rightly whether a magnet has a net moment or is an antiferromagnet in 82 of 96, made strong magnets' net moments 14% too large on average, and gave moments to 13 of 22 that have no magnetic order. Its competing phases and elements may have used any of our builds. Put on one zero, their energies agreed within 0.13 meV per atom in nine of ten, but about one magnetic run in fifty ended in another state."}, "notes": ["The moments are spins alone, and a site's is that within a sphere whose radius is about 0.4 of its atom's shortest bond.", "The values with spin–orbit coupling rest on a further run, with no atom moved and the spins started along c. All the others leave it out.", "The polarisation is averaged over about 0.1 eV.", "Moments that are too large can reverse the polarisation's sign, as they do in iron.", "In our tests, without rVV10, r²SCAN made most magnetic metals' net moments too large, a few by over half. A weak moment can be several times too large, and even a large one may not be real.", "Without a U, r²SCAN+rVV10 can turn an insulating sulfide or selenide with moments into a metal, as r²SCAN did GaV₄S₈ in our tests, though most such metals had no gap in HSE06 either.", "r²SCAN's large moments on Mn made several metals' volumes over 5% too large in our tests."], "caution": "Some of these results are doubtful; see the notes after them.", "structure": {"cell": {"a": 3.62, "c": 5.772}, "sites": [["Mn", "1a", 0, 0, 0], ["Te", "1b", "1/3", "2/3", 0.2944], ["S", "1c", "2/3", "1/3", 0.8017]], "relaxed_in": "r²SCAN+rVV10", "starting_structure": "a calculated one from the Alexandria database"}, "values": {"magnetic_order": "ferromagnetic", "kind_of_order_is_decided_in_this_method": true, "net_moment_μB_per_formula_unit": 3.09, "magnetisation_T": 0.55, "site_moments_μB": {"Mn": 3.37, "Te": -0.26, "S": -0.09}, "spin_polarisation_at_fermi_level_percent": 68, "with_spin_orbit": {"sizes_of_spin_moments_μB": {"Mn": 3.38, "Te": 0.25}, "net_spin_moment_μB_per_formula_unit": 3.11}, "without_it_on_the_same_k_points": {"sizes_of_spin_moments_μB": {"Mn": 3.37, "Te": 0.26}, "net_spin_moment_μB_per_formula_unit": 3.09}, "list_of_orders": [{"order": "parallel spins", "energy_meV_per_magnetic_atom": 0}, {"order": "spins opposed in none of the Mn–Mn pairs at 3.62 Å, half at 5.80 Å and none at 6.26 Å", "energy_meV_per_magnetic_atom": 25}, {"order": "spins opposed in 2/3 of the Mn–Mn pairs at 3.62 Å, none at 5.80 Å and 1/3 at 6.26 Å", "energy_meV_per_magnetic_atom": 37}, {"order": "spins opposed in none of the Mn–Mn pairs at 3.62 Å, all at 5.80 Å and none at 6.26 Å", "energy_meV_per_magnetic_atom": 37}]}, "ground_state": {"method": "r²SCAN+rVV10", "program": "dft", "energy_above_hull_meV_per_atom": 153}, "notes_on_the_results": {"notes": ["By their coarse meshes of k-points, the list's energies can be several meV off.", "Another structure of this formula, one built by analogy with a form of ReTeS, in space group F-43m, lies 38 meV per atom below the crystal.", "This is the lowest state found from 11 collinear starts. The list's distances and energies, per Mn, are from rougher runs with fewer k-points, on the structure relaxed from parallel spins. With the two compared states relaxed and with the full k-points, the best other state of short period (spins opposed in none of the pairs at 3.62 Å, all at 5.80 Å and none at 6.26 Å) lies 38 meV per Mn higher. An order that turns over less often, as with two layers up and two down, or unevenly, as with one spin in four, lies closer to parallel spins, at +19.9 meV per Mn with the full k-points, but isn't counted as the best other state. At least one more order whose period is longer than the shortest in its direction lies closer too, and isn't counted either. The list leaves out further states, from +46 up."]}}